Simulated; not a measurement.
{"formula": "CuP2", "space_group": "P2_1/c", "property": "Seebeck coefficient against doping and temperature", "of": {"carriers": "electrons"}, "method": {"name": "Boltzmann equation at a constant relaxation time, on r²SCAN's bands with spin–orbit coupling", "program": "The DFT code and BoltzTraP2 26.3.1"}, "notes": ["BoltzTraP2 interpolated the bands from 590 k-points that symmetry leaves distinct, and misses further points near the edges by about 4 meV.", "Each mass is that of one parabolic band with as many electrons and the same conductivity or Seebeck coefficient. Those are of the electrons alone, and count the undoped crystal's own among them.", "The values without an axis are for grains of all orientations side by side. In so low a symmetry the axes are the conductivity's principal ones, which are found anew at each doping and temperature.", "While one sign of carrier conducts, the coefficient depends on how the relaxation time changes with energy, and not on its length. The second set of values has scattering in proportion to the density of states, which in doped crystals missed measurements by more, nearly always falling short, and sometimes had the wrong sign.", "Doping only moves the Fermi level in the static crystal's bands, which is crude at 10²¹ per cm³. Phonon drag and polarons are left out, and whether the crystal can be so doped or so heated isn't calculated."], "caution": "Some of these results are doubtful; see the notes after them.", "structure": {"cell": {"a": 5.769, "b": 4.793, "c": 7.506, "beta": 112.53}, "sites": [["Cu", "4e", 0.1459, 0.0398, 0.42], ["P", "4e", 0.2448, 0.7202, 0.6996], ["P", "4e", 0.4072, 0.1164, 0.0807]], "relaxed_in": "r²SCAN", "starting_structure": "a measured one from the Crystallography Open Database"}, "values": {"net_doping_per_cm3": [1e+18, 1e+19, 1e+20, 1e+21], "seebeck_coefficient_microvolt_per_K": {"300 K": [-545, -347, -158, -53], "600 K": [-630, -432, -240, -109], "900 K": [-363, -497, -310, -157]}, "seebeck_coefficient_with_scattering_by_density_of_states_microvolt_per_K": {"300 K": [-503, -308, -128, 1], "600 K": [-580, -382, -188, -26], "900 K": [-436, -425, -233, -62]}, "seebeck_coefficient_by_axis_microvolt_per_K": {"best conducting": {"300 K": [-537, -339, -148, -45], "600 K": [-614, -416, -224, -96], "900 K": [-342, -478, -292, -179]}, "second": {"300 K": [-540, -343, -157, -70], "600 K": [-641, -444, -254, -132], "900 K": [-347, -520, -334, -149]}, "third": {"300 K": [-565, -367, -174, -44], "600 K": [-642, -444, -247, -96], "900 K": [-411, -497, -308, -140]}}, "conductivity_over_relaxation_time_1e18_per_ohm_m_s": {"300 K": [0.039, 0.39, 3.8, 30], "600 K": [0.036, 0.36, 3.5, 30], "900 K": [0.052, 0.33, 3.2, 28]}, "conductivity_over_relaxation_time_by_axis_1e18_per_ohm_m_s": {"best conducting": {"300 K": [0.055, 0.55, 5.2, 35], "600 K": [0.046, 0.46, 4.4, 33], "900 K": [0.06, 0.38, 3.7, 32]}, "second": {"300 K": [0.034, 0.34, 3.2, 30], "600 K": [0.032, 0.32, 3.1, 32], "900 K": [0.051, 0.32, 3.1, 31]}, "third": {"300 K": [0.029, 0.29, 3.0, 25], "600 K": [0.03, 0.3, 3.0, 24], "900 K": [0.044, 0.28, 2.8, 23]}}, "undoped_seebeck_coefficient_microvolt_per_K": {"600 K": 162, "900 K": 110}, "undoped_seebeck_coefficient_with_scattering_by_density_of_states_microvolt_per_K": {"600 K": -166, "900 K": -108}, "undoped_seebeck_coefficient_by_axis_microvolt_per_K": {"best conducting": {"600 K": 222, "900 K": 190}, "second": {"600 K": 278, "900 K": 149}, "third": {"600 K": -76, "900 K": -75}}, "undoped_conductivity_over_relaxation_time_1e18_per_ohm_m_s": {"600 K": 0.00093, "900 K": 0.042}, "undoped_conductivity_over_relaxation_time_by_axis_1e18_per_ohm_m_s": {"best conducting": {"600 K": 0.0011, "900 K": 0.051}, "second": {"600 K": 0.00095, "900 K": 0.044}, "third": {"600 K": 0.00073, "900 K": 0.031}}, "undoped_carriers_of_each_sign_per_cm3": {"600 K": 1.1e+16, "900 K": 5.7e+17}, "fermi_level_above_the_conduction_band_bottom_eV": {"300 K": [-0.1, -0.04, 0.04, 0.23], "600 K": [-0.25, -0.13, 0.0, 0.21], "900 K": [-0.42, -0.25, -0.07, 0.17]}, "conductivity_mass_in_electron_masses": {"300 K": [0.72, 0.72, 0.73, 0.94], "600 K": [0.78, 0.79, 0.8, 0.95], "900 K": [0.86, 0.87, 0.88, 0.99]}, "seebeck_mass_in_electron_masses": {"300 K": [1.5, 1.5, 1.4, 1.8], "600 K": [1.4, 1.4, 1.4, 2.0], "900 K": [1.7, 1.7, 1.7, 2.2]}, "highest_power_factor_over_relaxation_time_1e10_W_per_m_K2_s": {"300 K": 9.5, "600 K": 35, "900 K": 70}, "doping_at_that_power_factor_per_cm3": {"300 K": 1e+20, "600 K": 1e+21, "900 K": 1e+21}, "seebeck_coefficient_at_that_power_factor_microvolt_per_K": {"300 K": -158, "600 K": -109, "900 K": -157}, "gap_of_these_bands_eV": 1.0}, "ground_state": {"method": "r²SCAN", "program": "dft", "energy_above_hull_meV_per_atom": 0, "magnetic_order": "none"}, "notes_on_the_results": {"notes": ["The undoped crystal's own electrons and holes change the coefficient by 10 μV/K or more up to 10¹⁸ per cm³ at 900 K, and the second set's often at heavier doping and lower temperature too. Those values hang on the gap, and on giving electrons and holes the same relaxation time. r²SCAN usually makes a gap too narrow. HSE06 gives these bands a gap of 1.52 eV.", "The bands have a gap of 1.00 eV, against a gap of 1.00 eV without spin–orbit coupling.", "Within 0.3 eV of their bottom, the conduction bands have minima at a point near k = (0.07, 0, 0.18) (2 valleys), at a point near k = (0.01, 0, 0.15) (2 valleys, 0.21 eV higher), at Γ (one valley, 0.23 eV higher) and at a point near k = (0.07, 0.15, −0.44) (4 valleys, 0.27 eV higher). Here k is in the reciprocal axes of the conventional cell. Valleys with a barrier of under 15 meV between them count as one.", "The undoped values hang on the gap, and the coefficient above all on the assumption that electrons and holes have the same relaxation time. At 600 and 900 K the two sets disagree even in its sign, so the bands alone don't settle it. At 600 K they hold only for a perfect crystal, since a real one's defects can outnumber so few carriers. At 300 K the gap is too wide for the sums to give them.", "The highest power factor is sought among the dopings of 10¹⁷ to 10²¹ per cm³ that give the coefficient the carriers' own sign, and leave the Fermi level within 0.5 eV of the gap. At 600 and 900 K it is still rising at one of those limits.", "The remaining notes are on the crystal's structure and ground state.", "At its size, the gap in r²SCAN is typically 20 to 40% too narrow, by our tests, and can be under half the real one."], "on_the_method": {"known_error": "In our only tests with gaps over 1 eV in r²SCAN, on three oxides and TiCoSb, whose gaps reach 2.2 eV, it fell short of all 14 measured coefficients, typically by a third."}}, "run_times": {"this_property": ["r²SCAN+SOC single point with band energies, 3 runs (12 atoms, 48 k-points): from 18 s (bands at 63 k-points) to 73 s (bands at 287 k-points) on 16 vCPUs (AMD EPYC), summing to 2.4 min.", "BoltzTraP2, band interpolation and Boltzmann transport (12 atoms, 10 bands, 590 irreducible k-points): 6 s on 4 vCPUs (Intel Xeon).", "BoltzTraP2, band interpolation and search for valleys (12 atoms, 10 bands, 590 irreducible k-points): 4 s on 4 vCPUs (Intel Xeon).", "Together these used 39 vCPU-minutes."]}}